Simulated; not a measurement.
{"formula": "Sr2CaSn5", "space_group": "Cmcm", "property": "relaxed structure and formation energy", "method": {"name": "r²SCAN", "program": "dft", "known_error": "On alloys and other crystals with few anions or none in our tests, it missed measured formation enthalpies by 0.05 eV per atom and volumes by 1.5% on average. Its competing phases and elements may have used any of our builds. Put on one zero, their energies agreed within 0.13 meV per atom in nine of ten, but about one magnetic run in fifty ended in another state."}, "notes": ["A learned potential took the relaxation's first steps, and DFT finished it. No distortion of lower symmetry was looked for, except any that an order of spins or orbitals brings, so the crystal may be unstable against one.", "The values with spin–orbit coupling rest on a further run, with no atom moved. All the others leave it out.", "The hull is built from a list of measured and predicted phases of these elements, in the same method. Most of those were relaxed by a learned potential and then loosely by DFT, which in a few left the potential's cell as it was.", "The states at the Fermi level are averaged over about 0.1 eV.", "A label such as Sn1 counts that element's sites, in the structure's order.", "The formation energy is relative to fcc Sr (ferromagnetic in r²SCAN, unlike the real metal; the moments lower that metal by about 8 meV per Sr atom), fcc Ca and grey Sn.", "Our list of phases has no other structure of this formula, so none was compared.", "The relaxed crystal is itself among the listed phases, one from the Materials Project.", "r²SCAN puts grey tin, the reference for Sn, about 0.1 eV per atom too far below white tin, the metal (against the real difference in Mehl et al., arXiv:2010.07168). So a metal's formation energy can be about 0.1 eV too high for each Sn atom, as our fit to measured intermetallics also finds, with a wide scatter. That changes its energy above the hull only where elemental Sn is a competing phase."], "values": {"formation_energy_eV_per_atom": -0.604, "energy_above_hull_meV_per_atom": 36, "cohesive_energy_eV_per_atom": 3.35, "band_gap_eV": 0.0, "states_at_fermi_level_per_eV_per_atom": 0.38, "unenhanced_sommerfeld_coefficient_mJ_per_K2_per_mol_of_atoms": 0.89, "density_g_per_cm3": 5.5, "volume_Å3_per_atom": 30.5, "magnetic_order": "none", "formation_energy_with_spin_orbit_eV_per_atom": -0.605, "band_gap_with_spin_orbit_eV": 0.0, "states_at_fermi_level_with_spin_orbit_per_eV_per_atom": 0.38, "dimensions_of_bonding": 3, "is_polar": false, "nearest_neighbours_Å": {"Sn–Sn": 2.99, "Ca–Sn": 3.23, "Sr–Sn": 3.4}, "neighbours": {"Sr": "10 Sn at 3.40 to 3.65 Å", "Ca": "9 Sn at 3.23 to 3.75 Å", "Sn1": "4 Sn (2 at 2.99 and 2 at 3.20 Å), 1 Ca at 3.33 Å and 4 Sr at 3.45 Å", "Sn2": "4 Sn (2 at 3.02, 1 at 3.20 and 1 at 3.30 Å), 2 Ca at 3.23 and 3.58 Å and 4 Sr (2 at 3.50 and 2 at 3.57 Å)", "Sn3": "3 Sn (1 at 2.99 and 2 at 3.02 Å), 4 Sr (2 at 3.40 and 2 at 3.65 Å) and 2 Ca at 3.41 and 3.75 Å"}, "lowest_mixture_of_other_formulas": [{"formula": "SrSn2", "space_group": "P6_3mc", "share_of_atoms": 0.75, "formation_energy_eV_per_atom": -0.604, "structure_is_by_analogy": true}, {"formula": "CaSn", "space_group": "Cmcm", "share_of_atoms": 0.25, "formation_energy_eV_per_atom": -0.75, "structure_is_from": "the Materials Project"}], "energy_above_that_mixture_meV_per_atom": 36}, "structure": {"cell": {"a": 10.621, "b": 8.553, "c": 10.745}, "sites": [["Sr", "8e", 0.2018, 0, 0], ["Ca", "4c", 0, 0.3486, 0.25], ["Sn", "4c", 0, 0.959, 0.25], ["Sn", "8f", 0, 0.3174, 0.5499], ["Sn", "8g", 0.1988, 0.7107, 0.25]], "relaxed_in": "r²SCAN", "before_relaxation": {"source": "a calculated one from the Materials Project", "space_group": "Cmcm", "cell": {"a": 10.619, "b": 8.565, "c": 10.758}, "sites": [["Sr", "8e", 0.2027, 0, 0], ["Ca", "4c", 0, 0.35, 0.25], ["Sn", "4c", 0, 0.9599, 0.25], ["Sn", "8f", 0, 0.3166, 0.5499], ["Sn", "8g", 0.1991, 0.7121, 0.25]]}}, "notes_on_the_results": {"notes": ["No moments survive from a start with parallel spins."]}, "run_times": {"relaxation_and_ground_state": ["The learned potential PET-MAD, first guess at the structure, which DFT may not use (16 atoms): 14 s on 4 vCPUs (AMD EPYC).", "r²SCAN single point, 4 runs (16 atoms): from 20 s (32 k-points, spin-polarised) to 54 s (192 k-points) on 4 vCPUs, summing to 2.4 min.", "r²SCAN relaxation (16 atoms, 96 k-points, 5 steps): 4 s on one H100 GPU.", "r²SCAN single point with band energies (16 atoms, 96 k-points, bands at 109 k-points): 2.6 min on 4 vCPUs (Intel Xeon Platinum 8488C).", "r²SCAN single point with density of states (16 atoms, 63 k-points, 504-point k-mesh for the density of states): 33 s on 4 vCPUs (AMD EPYC).", "r²SCAN+SOC single point with density of states (16 atoms, 63 k-points, 504-point k-mesh for the density of states): 6 s on one H100 GPU.", "Together these used 23 vCPU-minutes and 10 s of an H100."]}}